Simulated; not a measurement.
{"formula": "Ho3In5", "space_group": "Cmcm", "property": "relaxed structure and formation energy", "method": {"name": "r²SCAN", "program": "our DFT code", "known_error": "On compounds of trivalent lanthanides with 4f in the core in our tests, it missed measured volumes by 1.5% and five formation enthalpies by 0.1 eV per atom on average. Its competing phases and elements may have used one too. Put on one zero, their energies agreed within 0.13 meV per atom in nine of ten, but about one magnetic run in fifty ended in another state."}, "notes": ["A learned potential took the relaxation's first steps, and DFT finished it. No distortion of lower symmetry was looked for, except any that an order of spins or orbitals brings, so the crystal may be unstable against one.", "The hull is built from a list of measured and predicted phases of these elements, in the same method. Most of those were relaxed by a learned potential and then loosely by DFT, which in a few left the potential's cell as it was.", "The states at the Fermi level are averaged over about 0.1 eV.", "A label such as Ho1 counts that element's sites, in the structure's order.", "Ho is calculated as trivalent, with its 4f electrons held in the core, so their moment and levels are left out. Its PAW file is pslibrary's, regenerated with an added f projector that was set by agreement with VASP.", "Holding 4f in the core leaves false steps in formation energy from one lanthanide to the next. The energy above the hull mostly cancels these steps. A frozen 4f shell overstates the lanthanides' contraction. In our r²SCAN tests against measured cells, insulators' volumes were typically 2% too large with Pr or Nd and 1 to 2% too small with Dy to Tm, against 0.5% too large with Y, La or Lu."], "structure": {"cell": {"a": 9.796, "b": 7.993, "c": 10.313}, "sites": [["Ho", "4c", 0, 0.122, 0.25], ["Ho", "8e", 0.2964, 0, 0], ["In", "4c", 0, 0.507, 0.25], ["In", "8f", 0, 0.1918, 0.545], ["In", "8g", 0.217, 0.792, 0.25]], "relaxed_in": "r²SCAN", "before_relaxation": {"source": "a calculated one from the Materials Project", "space_group": "Cmcm", "cell": {"a": 9.795, "b": 8.014, "c": 10.308}, "sites": [["Ho", "4c", 0, 0.1214, 0.25], ["Ho", "8e", 0.2963, 0, 0], ["In", "4c", 0, 0.5065, 0.25], ["In", "8f", 0, 0.1919, 0.5447], ["In", "8g", 0.2172, 0.7917, 0.25]]}}, "values": {"formation_energy_eV_per_atom": -0.594, "energy_above_hull_meV_per_atom": 0, "band_gap_eV": 0.0, "states_at_fermi_level_per_eV_per_atom": 0.45, "unenhanced_sommerfeld_coefficient_mJ_per_K2_per_mol_of_atoms": 1.05, "density_g_per_cm3": 8.79, "volume_Å3_per_atom": 25.23, "magnetic_order_without_4f_moments": "none", "dimensions_of_bonding": 3, "is_polar": false, "nearest_neighbours_Å": {"In–In": 3.0, "Ho–In": 3.08}, "neighbours": {"Ho1": "9 In at 3.08 to 3.39 Å", "Ho2": "10 In at 3.16 to 3.48 Å", "In1": "5 Ho (1 at 3.08 and 4 at 3.26 Å) and 6 In (2 at 3.12, 2 at 3.20 and 2 at 3.26 Å)", "In2": "4 In (2 at 3.00 and 2 at 3.20 Å) and 6 Ho at 3.09 to 3.32 Å", "In3": "4 In (2 at 3.00, 1 at 3.12 and 1 at 3.26 Å) and 6 Ho at 3.09 to 3.48 Å"}, "shortest_distances_of_other_pairs_Å": {"Ho–Ho": 3.99}, "lowest_mixture_of_other_formulas": [{"formula": "HoIn2", "space_group": "Cmmm", "share_of_atoms": 0.75, "formation_energy_eV_per_atom": -0.561, "structure_is_by_analogy": true}, {"formula": "HoIn", "space_group": "P4/mmm", "share_of_atoms": 0.25, "formation_energy_eV_per_atom": -0.596, "structure_is_by_analogy": true}], "energy_above_that_mixture_meV_per_atom": -24}, "notes_on_the_results": {"notes": ["The formation energy is relative to hcp Ho (taken without spin, though weak 5d moments would lower it by about 20 meV per atom) and tetragonal In.", "The HoIn in the mixture lies 12 meV per atom below a measured form, which is in space group Pm-3m (COD 2310227).", "Another structure of this formula, one built by analogy with a form of Ho₃Ga₅, in space group Pnma, lies 2 meV per atom below the crystal, which counts as a tie, and has nearly the same volume.", "The relaxed crystal is itself among the listed phases, one from the Materials Project, and the Materials Project or the COD lists a sample in its space group.", "No lower state came from starting with parallel or opposed spins."]}, "run_times": {"relaxation_and_ground_state": ["The learned potential PET-OMat, first guess at the structure, which DFT may not use (16 atoms): 14 s on 4 vCPUs (Intel Xeon).", "Our DFT code, r²SCAN single point, 2 runs (16 atoms): 21 s (96 k-points, light settings) and 31 s (32 k-points, spin-polarised) on 4 vCPUs (AMD EPYC).", "Our DFT code, r²SCAN single point, 10 runs: from 12 s to 28 s (both of those: 16 atoms, 96 k-points, spin-polarised, light settings) on 16 vCPUs (AMD EPYC), summing to 3.1 min.", "Our DFT code, r²SCAN relaxation (16 atoms, 96 k-points, 6 steps): 18 s on 16 vCPUs (AMD EPYC).", "Our DFT code, r²SCAN single point with band energies (16 atoms, 144 k-points, bands at 147 k-points): 30 s on 16 vCPUs (AMD EPYC).", "Together these used 68 vCPU-minutes."]}}